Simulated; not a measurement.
{"formula": "La2ZnGe3", "space_group": "Fmmm", "property": "relaxed structure and formation energy", "method": {"name": "r²SCAN", "program": "dft", "known_error": "On alloys and other crystals with few anions or none in our tests, it missed measured formation enthalpies by 0.05 eV per atom and volumes by 1.5% on average. Its competing phases and elements may have used any of our builds. Put on one zero, their energies agreed within 0.13 meV per atom in nine of ten, but about one magnetic run in fifty ended in another state."}, "notes": ["A learned potential took the relaxation's first steps, and DFT finished it. No distortion of lower symmetry was looked for, except any that an order of spins or orbitals brings, so the crystal may be unstable against one.", "The hull is built from a list of measured and predicted phases of these elements, in the same method. Most of those were relaxed by a learned potential and then loosely by DFT, which in a few left the potential's cell as it was.", "The states at the Fermi level are averaged over about 0.1 eV.", "A label such as La1 counts that element's sites, in the structure's order.", "The formation energy is relative to double hcp La, hcp Zn and diamond Ge.", "Our list of phases has no other structure of this formula, so none was compared."], "values": {"formation_energy_eV_per_atom": -0.778, "energy_above_hull_meV_per_atom": 20, "cohesive_energy_eV_per_atom": 4.27, "band_gap_eV": 0.0, "states_at_fermi_level_per_eV_per_atom": 0.38, "unenhanced_sommerfeld_coefficient_mJ_per_K2_per_mol_of_atoms": 0.89, "density_g_per_cm3": 6.71, "volume_Å3_per_atom": 23.14, "magnetic_order": "none", "dimensions_of_bonding": 3, "is_polar": false, "nearest_neighbours_Å": {"Zn–Ge": 2.4, "La–Ge": 3.29}, "neighbours": {"La1": "8 Ge at 3.29 Å and 4 Zn at 3.31 Å", "La2": "10 Ge (2 at 3.29 and 8 at 3.31 Å) and 2 Zn at 3.33 Å", "Zn": "3 Ge (2 at 2.40 and 1 at 2.42 Å) and 6 La (4 at 3.31 and 2 at 3.33 Å)", "Ge1": "1 Zn at 2.42 Å, 2 Ge at 2.54 Å and 6 La at 3.29 Å", "Ge2": "1 Zn at 2.40 Å, 2 Ge at 2.49 and 2.54 Å and 6 La (2 at 3.29 and 4 at 3.31 Å)"}, "lowest_mixture_of_other_formulas": [{"formula": "La3Zn2Ge4", "space_group": "C2/m", "share_of_atoms": 0.709, "formation_energy_eV_per_atom": -0.809, "structure_is_from": "Alexandria"}, {"formula": "La6Ge11", "space_group": "P2_1/c", "share_of_atoms": 0.258, "formation_energy_eV_per_atom": -0.808, "structure_is_from": "the Materials Project"}, {"formula": "La2Zn3Ge6", "space_group": "Cmcm", "share_of_atoms": 0.033, "formation_energy_eV_per_atom": -0.484, "structure_is_from": "the Materials Project"}], "energy_above_that_mixture_meV_per_atom": 20}, "structure": {"cell": {"a": 8.792, "b": 8.568, "c": 14.747}, "sites": [["La", "8f", 0.25, 0.25, 0.25], ["La", "8g", 0.243, 0, 0], ["Zn", "8i", 0, 0, 0.3337], ["Ge", "8i", 0, 0, 0.1693], ["Ge", "16m", 0, 0.2424, 0.4156]], "relaxed_in": "r²SCAN", "before_relaxation": {"source": "a calculated one, made by putting other elements into a structure from the Materials Project or the Crystallography Open Database and relaxing it with the learned potential PET-OMat", "space_group": "Fmmm", "cell": {"a": 8.656, "b": 8.667, "c": 14.95}, "sites": [["La", "8f", 0.25, 0.25, 0.25], ["La", "8g", 0.2431, 0, 0], ["Zn", "8i", 0, 0, 0.334], ["Ge", "8i", 0, 0, 0.1701], ["Ge", "16m", 0, 0.2432, 0.4152]]}}, "notes_on_the_results": {"notes": ["The relaxed crystal is itself among the listed phases, one from Alexandria.", "No lower state came from starting with parallel spins."]}, "run_times": {"relaxation_and_ground_state": ["The learned potential PET-MAD, first guess at the structure, which DFT may not use (12 atoms): 14 s on 4 vCPUs (AMD EPYC).", "r²SCAN single point, 4 runs (12 atoms): from 13 s (32 k-points, spin-polarised) to 24 s (128 k-points, spin-polarised, light settings) on 4 vCPUs (AMD EPYC), summing to 73 s.", "r²SCAN single point (12 atoms, 360 k-points): 10 s on 16 vCPUs (AMD EPYC).", "r²SCAN relaxation, 2 runs (12 atoms, 5 steps): 11 s (147 k-points) and 21 s (360 k-points) on 16 vCPUs (AMD EPYC).", "r²SCAN single point with band energies (12 atoms, 192 k-points, bands at 160 k-points): 21 s on 16 vCPUs (Intel Xeon).", "Together these used 23 vCPU-minutes."]}}